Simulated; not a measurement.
{"what": "One Kr atom of 25 eV hits a free monolayer of h-BN, along the normal, as an ion from a plasma would", "aimed_at": "a point 0.1 Å from the highest B atom", "series": "Other records change one of the energy, the projectile, the angle, the aim and the surface.", "method": "Born–Oppenheimer dynamics on r²SCAN forces from plane-wave PAW DFT in VASP, at a cutoff of 400 eV, with the PAW files B_GW, N_GW_new and Kr_GW, the Γ point, Gaussian smearing of 0.08 eV and no dipole correction. Our script moved the atoms by velocity Verlet, with a varying time step. The slab was relaxed in r²SCAN, to forces of 0.01 eV/Å, and starts at rest, with no thermal or zero-point motion. The Kr arrives as a neutral atom with 25 eV far from the surface, and stands for an ion that has been neutralised on its way in. Atoms over 8.1 Å to the side of the first contact have a weak friction, which takes up what would have spread sideways, unless the projectile has touched them or they're off their sites. Spin-polarised states are tried as atoms come loose. They're also tried every 70 steps while a bond is broken. If a trial's state is lower, and the atom or group that gains the moment is loose, that gets the difference back as motion, having been pulled back by too high a state. Otherwise the difference is lost. Whatever comes clear of the slab is taken out of the cell, and its energy is corrected for the rest of its way by calculating it and the slab apart. The run ends 60 fs after the last atom had 1 eV or was on its way out, or at a limit of time or steps. It goes on for up to 510 fs after the hardest collision while a halogen, or a projectile heavier than He, is driven in and most of the energy is potential, since it may then rebound. If a bond has changed, or the slab has gained or lost an atom, it's then relaxed with its back held, which is a sudden quench.", "surface": "The sheet has the bulk crystal's lattice, and hangs free. The cell is B₇₅N₇₅, over 406 Å², and 0.0 Å thick.", "known_errors": "This is one trajectory, and no yield or mean. The first collision changes smoothly with the aim and the energy, but what leaves and what damage stays can change wholly with a shift of a few tenths of an Å, as a real surface's vibrations would bring. The surface is undamaged, where one under a plasma is soon disordered. The electrons stay in their ground state, so an ion's neutralisation energy and any heating of the electrons are left out. Along the part of its path that lies no more than 1 Å outside the slab, Lindhard and Scharff's formula puts the projectile's loss to them at 0.2 eV (under 1% of its energy), which is only a rough guide for so slow an atom, and ignores the slab's gap, which should lessen it. The usual cells' sizes and frictions were tested with the learned potential NEP89 and a ZBL repulsion, on 780 impacts of Ar at 25 to 75 eV on 13 surfaces, against cells of about 800 to 1,500 atoms, which for the amorphous ones were wider but no deeper. The projectile's fate was the same in 97%, and the energy that it kept differed by a mean 0.4% of the impact's. Where either cell lost an atom off its top, both lost as many in about 70%. The counts of broken bonds differed by 28% of their mean. The sheet has no substrate, which would stiffen it, and could catch or send back what passes through. This sort of impact hasn't been checked against measurements.", "depths": "Depths count down from the host's top, which is the highest atom of its own elements in the slab at rest, outside any loose molecule, and are negative above that. Bonds are judged by distance.", "first_atoms_near_the_line_of_flight_in_r²SCAN": [{"atom": "B", "depth_Å": 0.0, "off_the_line_by_Å": 0.1, "bonded_to": "3 N", "its_shortest_bond_Å": 1.44, "Bader_charge_e": 2.22}, {"atom": "N", "depth_Å": 0.0, "off_the_line_by_Å": 1.38, "bonded_to": "3 B", "its_shortest_bond_Å": 1.44, "Bader_charge_e": -2.21}, {"atom": "N", "depth_Å": 0.0, "off_the_line_by_Å": 1.41, "bonded_to": "3 B", "its_shortest_bond_Å": 1.44, "Bader_charge_e": -2.22}, {"atom": "N", "depth_Å": 0.0, "off_the_line_by_Å": 1.54, "bonded_to": "3 B", "its_shortest_bond_Å": 1.44, "Bader_charge_e": -2.22}], "outcome_in_r²SCAN": "The Kr is reflected, and keeps 1.46 eV (5.8% of its energy). Nothing else leaves within 289 fs. No bond is left broken or new.", "the_trajectory_in_r²SCAN": {"fs": 289, "steps": 126, "the_projectile's_greatest_depth_Å": -0.51, "its_closest_approaches_Å": {"B": 1.63, "N": 2.17}, "what_came_clear": [{"what": "Kr", "through": "the top", "clear_after_fs": 230, "kinetic_energy_far_away_eV": 1.46, "degrees_from_the_normal": 1, "turned_by_degrees": 179, "cost_of_the_rest_of_its_way_when_taken_out_eV": 0.02}], "greatest_kinetic_energy_of_one_of_the_slab's_atoms_eV": {"B": {"in_the_trajectory": 3.02, "from_a_head-on_collision_of_two_free_atoms": 10.12}, "N": {"in_the_trajectory": 2.8, "from_a_head-on_collision_of_two_free_atoms": 12.27}}, "where_the_energy_is_at_the_end_eV": {"the_motion_of_all_that_left": 1.46, "the_motion_of_all_that_stayed": 10.44, "potential_energy": 6.86, "taken_up_by_friction": 6.29, "lost_by_the_total's_error": -0.05}, "some_steps": {"columns": ["fs", "the projectile's depth, Å", "its kinetic energy, eV", "its nearest atom, Å", "the slab's kinetic energy, eV", "the potential energy, eV"], "rows": [[1.3, -3.6, 25.03, "B 3.60", 0.0, -0.04], [9.8, -2.95, 24.89, "B 2.96", 0.0, 0.11], [18.4, -2.31, 23.55, "B 2.33", 0.04, 1.4], [27.2, -1.7, 17.93, "B 1.80", 0.84, 6.22], [32.8, -1.37, 11.48, "B 1.63", 3.62, 9.91], [40.7, -1.04, 4.62, "B 1.81", 9.94, 10.4], [81.9, -0.51, 0.0, "B 2.60", 13.9, 11.01], [123.8, -0.92, 1.32, "B 2.66", 12.84, 10.6], [158.3, -1.56, 1.52, "B 3.83", 12.24, 10.74], [192.8, -2.2, 1.5, "B 3.88", 11.33, 11.0], [227.4, -2.84, 1.48, "B 3.99", 10.84, 10.01], [269.3, null, null, null, 11.48, 6.9]]}}, "the_hardest_collision": {"about": "The step with the greatest force on the projectile, before anything had left. Its potential energy counts from the slab at rest and the projectile far away, and is a single point in each method on r²SCAN's structures.", "fs": 32.8, "depth_Å": -1.37, "nearest_atom": "B", "distance_Å": 1.63, "r²SCAN_force_eV_per_Å": 23.2, "the_projectile's_kinetic_energy_eV": 11.48, "potential_energy_eV": {"r²SCAN": 9.91, "r²SCAN+rVV10": 9.74, "PBEsol": 9.11, "RPBE": 10.26}, "the_methods'_spread": "1.15 eV, which is 5% of the impact's energy"}, "starting_structure": {"about": "36 atoms at and beneath the first contact, relaxed in r²SCAN. All places are in Cartesian Å, with x and y from the aim, and z from the host's top. The line of flight crosses x = y = 0 at z = 0.00.", "cell": [[18.754, -10.828, 0.0], [0.0, 21.655, 0.0], [0.0, 0.0, 14.0]], "r²SCAN_gap_on_these_k-points_eV": 5.44, "atoms": ["B -0.09 -0.03 0.00", "N 1.16 -0.76 0.00", "N -0.09 1.41 0.00", "N -1.34 -0.76 0.00", "B 2.41 -0.03 0.00", "B 1.16 2.13 0.00", "B 1.16 -2.20 0.00", "B -1.34 2.13 0.00", "B -1.34 -2.20 0.00", "B -2.59 -0.03 0.00", "N 2.41 1.41 0.00", "N -0.09 -2.92 0.00", "N -2.59 1.41 0.00", "N 3.66 -0.76 0.00", "N 1.16 3.58 0.00", "N 2.41 -2.92 0.00", "N -1.34 3.58 0.00", "N -2.59 -2.92 0.00", "N -3.84 -0.76 0.00", "B 3.66 2.13 0.00", "B 3.66 -2.20 0.00", "B -0.09 4.30 0.00", "B -0.09 -4.36 0.00", "B -3.84 2.13 0.00", "B -3.84 -2.20 0.00", "B 4.91 -0.03 0.00", "B 2.41 4.30 0.00", "B 2.41 -4.36 0.00", "B -2.59 4.30 0.00", "B -2.59 -4.36 0.00", "B -5.10 -0.03 0.00", "N 4.91 1.41 0.00", "N 3.66 3.58 0.00", "N 1.16 -5.09 0.00", "N -3.84 3.58 0.00", "N -1.34 -5.09 0.00"]}, "run_times": ["r²SCAN relaxation in VASP (150 atoms): 1,069 s on 32 vCPUs (AMD EPYC).", "single points of a free atom or molecule in VASP, in several spin states (r²SCAN) (1 atoms): 33 s on 16 vCPUs (AMD EPYC).", "a leg of a r²SCAN trajectory in VASP, 2 runs (151 atoms): 5,313 to 7,286 s each on 32 vCPUs (AMD EPYC, Intel Xeon).", "single points in VASP (r²SCAN, r²SCAN+rVV10, PBEsol, RPBE), 2 runs (150 to 151 atoms): 364 to 569 s each on 32 vCPUs (AMD EPYC, Intel Xeon).", "single points of a free atom or molecule in VASP, in several spin states (r²SCAN, r²SCAN+rVV10, PBEsol, RPBE) (1 atoms): 46 s on 16 vCPUs (AMD EPYC).", "r²SCAN single point in VASP, with Bader's charges by critic2 (150 atoms): 297 s on 32 vCPUs (Intel Xeon)."]}